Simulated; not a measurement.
{"formula": "SrBi2Ta2O9", "space_group": "Cmc2_1", "property": "a dopant's or impurity's charge states, levels and formation energy", "of": {"defect": "interstitial Ag"}, "series": ["Guests between the atoms in SrBi2Ta2O9 (Cmc2_1)", "Ag between the atoms in different crystals"], "results": {"r²SCAN": {"method": {"name": "r²SCAN supercell at one k-point, searched from several starting structures in PBEsol, corrected for its size, and set against HSE06's band edges, with the energies of the states that are stable or nearly so from a larger supercell of 252 atoms", "program": "VASP 6.6.1 for the supercells and the alignment of the band edges, and our DFT code for the host's permittivities, gap in HSE06 and competing phases, with our own scripts for the search, the relaxations and the size correction", "known_error": "As it's run here, against 10 measured levels of interstitials (all in Si or Ge), this method was 0.08 eV off on average, or 7% of the gap (18% at worst), where guessing mid-gap is 27% off. Any that it didn't find in the gap (2) count as at its edge. That passed our mark. As it's run here, against 33 measured levels of 4d and 5d metals on a site (21 in Si or Ge), this method was 0.18 eV off on average, or 14% of the gap (35% at worst), and mostly too high, where guessing mid-gap is 26% off. Any that it didn't find in the gap (5) count as at its edge. That passed our mark. The tests of the method as it's run here weren't blind: the calculation, and our rules for which values count, were refined after results on those cases had been seen, though nothing was fitted to them. Formation energies were checked only for 8 interstitial 3d metals in Si, and were 0.43 eV (16%) from measured ones on average, and mostly too low.", "formation_energies": "They are VASP's, all lowered by 0.07 eV, which is our DFT code's difference from it on single points at a charge of +1, each with its own elements. That is because VASP's PAW files here are lighter."}, "values": {"host_band_gap_in_HSE06_eV": 3.77, "stable_charges": [3, 2, 1, 0], "further_charges_may_be_stable": true, "transition_levels": [{"charges": "+3/+2", "above_valence_band_eV": 1.19, "below_conduction_band_eV": 2.58}, {"charges": "+2/+1", "above_valence_band_eV": 1.22, "below_conduction_band_eV": 2.55}, {"charges": "+1/0", "above_valence_band_eV": null, "below_conduction_band_eV": null}], "formation_energy_with_fermi_level_at_valence_band_top_eV": {"+3": -2.52, "+2": -1.33, "+1": -0.11, "0": null}, "formation_energy_with_fermi_level_in_mid_gap_eV": 1.77, "growth_for_these_energies": {"favours_the_defect": "most", "chemical_potentials_from_elements_at_0_K_eV": {"Ag": 0.0}, "in_equilibrium_with": ["elemental Ag"]}, "unpaired_electrons": {"+3": 0, "+2": 1, "+1": 0}, "capture_of_a_carrier": {"charge_before": 2, "captures": "electron", "zero_phonon_line_eV": 2.55, "relaxation_energy_eV": 1.15, "mean_phonon_energy_meV": 51, "huang_rhys_factor": null, "classical_barrier_to_nonradiative_capture_eV": 0.42, "emission_peak_if_radiative_eV": 1.39, "emission_width_at_300_K_eV": 0.66}}, "bader_charges": {"method": "Bader's partition of r²SCAN's density in our DFT code, on VASP's structures and spins, in units of e. They are usually much smaller than formal charges.", "by_the_cell's_charge": {"+3": {"guest": 1.05, "nearest_neighbours": [{"element": "O", "count": 4, "mean_charge": -1.12, "in_the_perfect_crystal": -1.26}]}, "+2": {"guest": 0.81, "nearest_neighbours": [{"element": "O", "count": 4, "mean_charge": -1.19, "in_the_perfect_crystal": -1.26}]}, "+1": {"guest": 0.54, "nearest_neighbours": [{"element": "O", "count": 3, "mean_charge": -1.24, "in_the_perfect_crystal": -1.26}]}}}, "second_code": {"method": "Our DFT code repeated the stable states in r²SCAN as single points on VASP's structures and spins, with its own PAW files and its own energies of the elements. It then searched each for a lower electronic state, with the spin free and the atoms held. The structures, the band edges, any change in a larger supercell and any hydrogen-like estimate are taken from the first calculation, so those aren't checked.", "levels_above_valence_band": {"(+3/+2)": {"VASP_eV": 1.19, "dft_eV": 1.22, "difference_as_percent_of_the_gap": 0.8}, "(+2/+1)": {"VASP_eV": 1.22, "dft_eV": 1.24, "difference_as_percent_of_the_gap": 0.6}}, "formation_energy_from_the_elements_in_mid_gap": {"VASP_eV": 1.85, "dft_eV": 1.77, "difference_as_percent": -3.8}, "search_by_charge": {"+3": "It found no state more than 0.05 eV lower.", "+2": "It found no state more than 0.05 eV lower.", "+1": "It found no state more than 0.05 eV lower."}}, "g0w0": {"method": "Our DFT code ran G₀W₀ from r²SCAN, without spin–orbit coupling, on the host's own cell, with a k-mesh of 5×5×2, and on the defect's closed shells, with the supercell's 112 sites and one k-point. A closed shell's quasiparticle gives the level with the atoms held, and our own code corrects that for the cell's size, taking its charge as a point. VASP's energy of the relaxation that follows is added where an electron leaves, and subtracted where one arrives. A level that takes several electrons at once is the mean of its steps. These levels weren't converged in the cell's size or checked against measurements, and a d or f level can depend strongly on the functional from which G₀W₀ starts.", "host's_gap_eV": 4.11, "levels": {"(+3/+2)": {"r²SCAN's_level_as_percent_of_HSE06's_gap": 32, "G₀W₀'s_level_above_its_valence_band_eV": 1.06, "as_percent_of_its_gap": 26, "steps": [{"from_charge": 3, "to_charge": 2, "G₀W₀'s_level_with_the_atoms_held_eV": 2.07, "r²SCAN's_relaxation_energy_eV": 1.05, "change_in_a_larger_supercell_eV": 0.04}]}, "(+2/+1)": {"r²SCAN's_level_as_percent_of_HSE06's_gap": 32, "G₀W₀'s_level_above_its_valence_band_eV": 1.01, "as_percent_of_its_gap": 24, "steps": [{"from_charge": 1, "to_charge": 2, "G₀W₀'s_level_with_the_atoms_held_eV": 0.26, "r²SCAN's_relaxation_energy_eV": 0.73, "change_in_a_larger_supercell_eV": 0.02}]}}}}, "HSE06": {"method": {"name": "HSE06 supercell at one k-point, with the atoms relaxed from where r²SCAN left them after a search in PBEsol, and corrected for its size, with r²SCAN's changes of energy in a larger supercell of 252 atoms", "program": "Our DFT code, after the semilocal runs in VASP 6.6.1, with our own scripts for the search, the relaxations and the size correction", "known_error": "As it's run here, against 9 measured levels of interstitials (all in Si or Ge), this method was 0.13 eV off on average, or 12% of the gap (28% at worst), where guessing mid-gap is 26% off. Any that it didn't find in the gap (2) count as at its edge. That missed our pass mark, since it lacked over a fifth of the levels. It gave no value for 1 more. As it's run here, against 33 measured levels of 4d and 5d metals on a site (21 in Si or Ge), this method was 0.12 eV off on average, or 10% of the gap (32% at worst), and mostly too high, where guessing mid-gap is 26% off. Any that it didn't find in the gap (6) count as at its edge. That passed our mark. The tests of the method as it's run here weren't blind: the calculation, and our rules for which values count, were refined after results on those cases had been seen, though nothing was fitted to them."}, "values": {"host_band_gap_eV": 3.76, "stable_charges": [3, 1, 0], "further_charges_may_be_stable": true, "transition_levels": [{"charges": "+3/+1", "above_valence_band_eV": 1.02, "below_conduction_band_eV": 2.74}, {"charges": "+1/0", "above_valence_band_eV": null, "below_conduction_band_eV": null}]}}, "DD-RSH-CAM": {"method": {"name": "DD-RSH-CAM supercell at one k-point, with the atoms relaxed from where r²SCAN left them after a search in PBEsol, and corrected for its size, with r²SCAN's changes of energy in a larger supercell of 252 atoms", "program": "Our DFT code, after the semilocal runs in VASP 6.6.1, with our own scripts for the search, the relaxations and the size correction", "known_error": "As it's run here, against 9 measured levels of interstitials (all in Si or Ge), this method was 0.23 eV off on average, or 20% of the gap (54% at worst), and mostly too high, where guessing mid-gap is 26% off. Any that it didn't find in the gap (2) count as at its edge. That missed our pass mark, since it lacked over a fifth of the levels. It gave no value for 1 more. As it's run here, against 31 measured levels of 4d and 5d metals on a site (21 in Si or Ge), this method was 0.17 eV off on average, or 13% of the gap (32% at worst), and mostly too high, where guessing mid-gap is 25% off. Any that it didn't find in the gap (6) count as at its edge. That passed our mark. It gave no value for 2 more. The tests of the method as it's run here weren't blind: the calculation, and our rules for which values count, were refined after results on those cases had been seen, though nothing was fitted to them."}, "values": {"host_band_gap_eV": 4.43, "stable_charges": [3, 2, 1, 0], "further_charges_may_be_stable": true, "transition_levels": [{"charges": "+3/+2", "above_valence_band_eV": 1.19, "below_conduction_band_eV": 3.25}, {"charges": "+2/+1", "above_valence_band_eV": 1.32, "below_conduction_band_eV": 3.11}, {"charges": "+1/0", "above_valence_band_eV": null, "below_conduction_band_eV": null}], "capture_of_a_carrier": {"charge_before": 2, "captures": "electron", "zero_phonon_line_eV": 3.11, "relaxation_energy_eV": 1.49, "mean_phonon_energy_meV": 56, "huang_rhys_factor": null, "classical_barrier_to_nonradiative_capture_eV": 0.44, "emission_peak_if_radiative_eV": 1.62, "emission_width_at_300_K_eV": 0.77}}}}, "agreement": "The functionals r²SCAN, HSE06 and DD-RSH-CAM agree that this defect can turn positive (a donor level), but not on its charges: in r²SCAN and DD-RSH-CAM it is stable at a charge of +3, +2, +1 and 0; in HSE06 at +3, +1 and 0. A level counts here however deep it is, and needn't dope the crystal. Further charges may be stable in each. Of the levels that can be compared, (+3/+2) differs most: r²SCAN and DD-RSH-CAM put it 32% and 27% of the way up their gaps, and differ by 5% of the gap. Levels that aren't settled in r²SCAN, HSE06 and DD-RSH-CAM are left out of this comparison, and may differ more. These results aren't independent: the hybrids start from r²SCAN's structures and spins, or from each other's, and try no other charge, and r²SCAN takes HSE06's band edges.", "formation_energy_from_the_elements_in_mid_gap": {"about": "The guest comes from its element at 0 K, and any atom that it replaces returns to its own, so no compound limits their chemical potentials. The Fermi level is in the middle of HSE06's gap, and each method has its own lowest charge there. The elements have r²SCAN's structures and magnetic orders in each method, but for weak moments and moves worth under 0.05 eV, and any change that r²SCAN found in a larger supercell is added in each. Unless it's noted otherwise, the r²SCAN and rev-vdW-DF2 values are VASP's, shifted by our DFT code's difference from it on single points in r²SCAN. The HSE06 value comes from the same code and supercells as its levels, with no dispersion forces. The rev-vdW-DF2 value comes from single points in VASP on r²SCAN's structures and spins, at each charge within 0.5 eV of the lowest in r²SCAN. HSE06's and rev-vdW-DF2's formation energies haven't been checked against measurements.", "r²SCAN": {"program": "VASP, shifted towards our DFT code", "charge": 1, "energy_eV": 1.77}, "HSE06": {"program": "our DFT code", "charge": 1, "energy_eV": 1.81, "by_charge_with_fermi_level_at_valence_band_top_eV": {"+3": -2.11, "+1": -0.07}}, "rev-vdW-DF2": {"program": "VASP, shifted towards our DFT code", "charge": 1, "energy_eV": 1.89}, "agreement": {"on_the_sign": "they agree", "spread_eV": 0.12, "spread_as_percent_of_the_mean_size": 7}}, "explaining_quantities": {"about": "These are for the first supercell, and the charges that came out stable, except those whose energy is only an estimate. Each functional relaxes from the last one's structure, and stops once it's predicted to gain under 8 meV more (16 in r²SCAN, after its first step), so distances may be a few hundredths of an Å off its own minimum, or still the last one's. One k-point can split bonds that should be equal, by as much as 6% for a soft centre in a narrow gap, and so a splitting of that size doesn't show a real distortion. A guest's move off its site may be false too. Orbitals are Kohn–Sham ones at the supercell's one k-point, which misses the band edges, and count from that functional's own valence-band top with no correction for the cell's charge, so they aren't transition levels. The nearest atoms needn't all be bonded.", "host_band_edges_on_r²SCAN's_structure_with_the_mean_potentials_aligned": {"r²SCAN": {"valence_band_top_eV": 0.0, "conduction_band_bottom_eV": 2.92}, "HSE06": {"valence_band_top_eV": -0.57, "conduction_band_bottom_eV": 3.2}}, "host_static_permittivity_in_r²SCAN_principal_values": [65.8, 75.7, 85.4], "r²SCAN": {"moments_and_shares": "within VASP's atomic spheres", "by_charge": {"+3": {"nearest_atoms_Å": {"O": [2.0, 2.03, 2.04, 2.04]}, "largest_move_of_a_host_atom_Å": 0.61, "the_cell's_moment_μB": 0, "highest_filled_orbital": {"eV": 0.1, "percent_on_the_guest": 8}, "lowest_empty_orbital": {"eV": 1.08, "percent_on_the_guest": 38}}, "+2": {"nearest_atoms_Å": {"O": [2.14, 2.16, 2.17, 2.25]}, "largest_move_of_a_host_atom_Å": 0.52, "the_cell's_moment_μB": 1, "moment_on_the_guest_μB": 0.34, "highest_filled_orbital": {"eV": 0.34, "percent_on_the_guest": 30}, "lowest_empty_orbital": {"eV": 1.14, "percent_on_the_guest": 41}}, "+1": {"nearest_atoms_Å": {"O": [2.17, 2.24, 2.32], "Bi": [2.69]}, "largest_move_of_a_host_atom_Å": 0.36, "the_cell's_moment_μB": 0, "highest_filled_orbital": {"eV": 0.36, "percent_on_the_guest": 27}, "lowest_empty_orbital": {"eV": 3.22, "percent_on_the_guest": 0}}}}, "HSE06": {"moments_and_shares": "Hirshfeld's and Voronoi's, in our DFT code", "by_charge": {"+3": {"nearest_atoms_Å": {"O": [1.98, 2.0, 2.01, 2.02]}, "largest_move_of_a_host_atom_Å": 0.68, "the_cell's_moment_μB": 0, "highest_filled_orbital": {"eV": 0.11, "percent_on_the_guest": 6}, "lowest_empty_orbital": {"eV": 2.16, "percent_on_the_guest": 35}}, "+1": {"nearest_atoms_Å": {"O": [2.2, 2.25, 2.33], "Bi": [2.67]}, "largest_move_of_a_host_atom_Å": 0.43, "the_cell's_moment_μB": 0, "highest_filled_orbital": {"eV": 0.34, "percent_on_the_guest": 16}, "lowest_empty_orbital": {"eV": 4.09, "percent_on_the_guest": 0}}}}, "DD-RSH-CAM": {"moments_and_shares": "Hirshfeld's and Voronoi's, in our DFT code", "by_charge": {"+3": {"nearest_atoms_Å": {"O": [1.96, 1.99, 1.99, 2.0]}, "largest_move_of_a_host_atom_Å": 0.73, "the_cell's_moment_μB": 0, "highest_filled_orbital": {"eV": 0.06, "percent_on_the_guest": 6}, "lowest_empty_orbital": {"eV": 3.04, "percent_on_the_guest": 36}}, "+2": {"nearest_atoms_Å": {"O": [2.12, 2.14, 2.16, 2.19]}, "largest_move_of_a_host_atom_Å": 0.66, "the_cell's_moment_μB": 1, "moment_on_the_guest_μB": 0.42, "highest_filled_orbital": {"eV": 0.27, "percent_on_the_guest": 8}, "lowest_empty_orbital": {"eV": 3.15, "percent_on_the_guest": 42}}, "+1": {"nearest_atoms_Å": {"O": [2.21, 2.28, 2.35, 2.73], "Bi": [2.69]}, "largest_move_of_a_host_atom_Å": 0.45, "the_cell's_moment_μB": 0, "highest_filled_orbital": {"eV": 0.29, "percent_on_the_guest": 12}, "lowest_empty_orbital": {"eV": 4.77, "percent_on_the_guest": 0}}}}}, "structure": {"host": {"relaxed_in": "r²SCAN", "relaxed_by": "our DFT code", "cell": {"a": 25.143, "b": 5.553, "c": 5.558}, "sites": [["Sr", "4a", 0, 0.2478, 0], ["Bi", "8b", 0.1999, 0.2819, 0.0875], ["Ta", "8b", 0.0833, 0.2521, 0.4973], ["O", "4a", 0, 0.2068, 0.4833], ["O", "8b", 0.0675, 0.4914, 0.7453], ["O", "8b", 0.0836, 0.0127, 0.2263], ["O", "8b", 0.1567, 0.317, 0.4776], ["O", "8b", 0.2503, 0.0204, 0.2961]], "starting_structure": "a measured one from the Crystallography Open Database"}, "defect_in_r²SCAN": {"supercell_vectors_Å": [[0.0, 0.0, -11.117], [0.0, 11.105, -5.558], [12.571, -2.776, 0.0]], "the_16_nearest_atoms_from_the_guest_by_charge_Å": {"+3": [["O", -2.0, 0.13, -0.11], ["O", -0.16, -1.52, -1.34], ["O", -0.17, 1.65, 1.18], ["O", 2.02, 0.19, 0.14], ["Bi", 1.01, 2.17, -1.36], ["Bi", 0.94, -1.63, 2.07], ["Ta", -2.18, -1.34, -1.55], ["Ta", -2.15, 1.59, 1.4], ["O", -2.03, 0.09, 2.65], ["O", 2.19, 0.11, -2.63], ["O", 2.23, -2.61, 0.27], ["O", -1.99, 0.08, -2.92], ["O", -2.42, -2.63, -0.09], ["Bi", 3.33, -1.11, -1.04], ["O", 2.15, 0.02, 3.05], ["O", -2.33, 2.95, -0.06]], "+2": [["O", 2.12, 0.24, -0.17], ["O", -2.13, 0.36, 0.11], ["O", 0.22, -1.52, -1.53], ["O", 0.21, 1.9, 1.18], ["Bi", -0.91, -1.56, 2.04], ["Bi", -1.01, 2.17, -1.33], ["Ta", 2.18, -1.24, -1.57], ["Ta", 2.12, 1.67, 1.35], ["O", 2.03, 0.16, 2.6], ["O", -2.2, -2.5, 0.23], ["O", -2.17, 0.17, -2.65], ["O", 2.43, -2.53, -0.11], ["O", 2.03, 0.16, -2.97], ["Bi", -3.38, -1.0, -1.01], ["O", -2.15, 0.09, 3.0], ["O", 0.16, -3.61, 1.28]], "+1": [["O", 0.45, -1.41, -1.59], ["O", -2.07, 0.81, 0.33], ["O", 2.23, 0.65, -0.01], ["Bi", -0.77, -1.15, 2.3], ["Bi", -0.84, 2.49, -0.92], ["Ta", 2.32, -0.86, -1.35], ["O", 0.33, 2.45, 1.4], ["O", -2.03, -2.09, 0.41], ["O", -2.0, 0.49, -2.41], ["Ta", 2.16, 2.02, 1.52], ["O", 2.57, -2.14, 0.11], ["Bi", -3.28, -0.62, -0.78], ["O", 2.09, 0.51, 2.77], ["O", 2.14, 0.51, -2.78], ["O", 0.3, -3.23, 1.5], ["Bi", -0.82, -3.43, -0.82]]}}}, "notes": {"on all the methods": ["Charges from +3 to −1 were calculated, in a supercell of 112 atoms whose images lie 11.1 Å apart. There, at one mean-value k-point, away from Γ, VASP relaxed 111 defect structures with PBEsol, and then, with r²SCAN, the best at each charge that the defect held. A relaxation stops, often at its first step in the second functional, once it is predicted to gain under 4 meV more in the first or 8 meV in the second (16 after its first step), and that gain is counted. One that runs out of steps may have up to 50 meV left. The size correction (after Kumagai and Oba) uses a static permittivity of 66 to 85 by axis. Of the structures in PBEsol, 36 began from random places, at charges of +3, +2 and +1. Where PBEsol left other forms near the best there, the lowest few were relaxed in r²SCAN too. Last, four in PBEsol began from the best structure of a nearby charge. That stage found no clearly lower state that is counted. Since the first supercell's size can decide between close structures, one more of them, at a charge of +3, was relaxed in r²SCAN in a larger one too. No clearly lower state came of that.", "No charge more positive than +3 was calculated, though it may reach one, so a level may be missing, and the formation energy too high.", "Only its likeliest places and some random ones were calculated, so a lower one may have been missed.", "A guest that takes a host atom's site, and leaves that atom between the others, can count as this defect too, but the search often misses such forms. The values aren't compared with those of the two as separate defects, which may cost less.", "Only the nearest neighbours are listed, so longer bonds may be left out.", "Every value leaves out spin–orbit coupling, which in r²SCAN narrows the host's gap by 0.02 eV (1%).", "The host was relaxed with its symmetry kept. On a coarser k-mesh that both codes took, VASP's gap with the supercell's PAW files differs from our DFT code's in HSE06 by −0.061 eV (−1.6%), and in DD-RSH-CAM by −0.062 eV (−1.4%). The conduction-band bottom is set by our DFT code's gap, so depths below it from VASP's cells would change by as much against VASP's own.", "DD-RSH-CAM's share of exact exchange comes from the electronic permittivity in r²SCAN, and wasn't made self-consistent. Fitted to the screening in the random-phase approximation on r²SCAN's bands, its inverse range is 1.40 Å⁻¹.", "The search can still miss a lower structure. In 91 settled defects of a random sample, twelve further random starting structures at each charge that they held lowered the least energy at some Fermi level by over 0.1 eV in 11, in r²SCAN's first supercell. The median of those falls was 0.4 eV (17% of the gap), and the largest 1.9 eV. Counting unstable charges too, 27 of 424 states fell by over 0.1 eV. This record's values include no such further random structures.", "To scale any error here, 0.1 eV is 2.7% of this crystal's gap in HSE06. The tests and other runs of ours that the methods' notes cite mostly used earlier builds of the programs."], "on r²SCAN": ["Aligned by the mean electrostatic potential, HSE06's valence-band top lies 0.57 eV below r²SCAN's, and its conduction-band bottom 0.28 eV above r²SCAN's, whose gap is 2.92 eV with the supercell's settings. Unless it is said below, a deep level stays put while those edges move, so its depth changes by that edge's shift.", "With r²SCAN, VASP also relaxed the states that are stable or nearly so in a larger supercell, of 252 atoms whose images lie 15.1 Å apart, and corrected them likewise. That changed their energies by −0.11 eV at +3, −0.07 eV at +2 and −0.05 eV at +1. The results include those changes, while the structures and the relaxation that follows a capture are the first cell's. Any other charge takes the change of the nearest one that was repeated. Counting from the valence-band top, the first cell alone gave (+3/+2) at 1.15 eV; (+2/+1) at 1.20 eV; (+1/0) not settled.", "The level (+1/0) isn't settled: at a charge of 0, its electron might trap itself in so polar a crystal, and no distortion that would trap it was calculated. It isn't known whether the defect can turn negative.", "At a charge of +1, it has 3 O at 2.17 to 2.32 Å. At a charge of +2, with one unpaired electron and 63% of the atoms' spin on one Ag and two O, it has 4 O at 2.14 to 2.25 Å. At a charge of +3, it has 4 O at 2.00 to 2.04 Å.", "At a charge of +2 the defect can capture an electron from the conduction-band bottom, which frees 2.55 eV. The atoms then move, by 6.8 amu^½ Å in mass-weighted distance, and give 1.15 eV to phonons, so the emission peaks at 1.39 eV. Of that relaxation, 0.30 eV is the correction for the cell's size, mostly for the ions' polarisation beyond it. The motion and its forces are only those within the cell. By the forces that set off that motion, the phonons' mean energy is 51 meV. That makes the band 0.57 eV wide at half its height in the cold, and 0.66 eV at 300 K. The two states' parabolas cross 0.42 eV up, which is the classical barrier to capture without light. Any error in HSE06's gap passes into these energies. Stiff modes rule the phonons' mean energy, and far softer ones the atoms' motion, so that Huang–Rhys factor can't be trusted. This isn't the light of a transition within Ag's own d or f shells, which wasn't calculated. In our tests of an earlier version of this method in GaN, emission peaks were 0.15 to 0.9 eV too low, or 4 to 26% of its gap.", "Where Ag has a partly filled d or f shell, its levels are less sure, since r²SCAN misplaces such a shell.", "These further numbers aren't settled. With a calculated band mass of 0.54 free-electron masses, a hydrogen-like model would bind the electron at a charge of 0 by under 0.01 eV.", "These numbers aren't settled, and are only for information. With the Fermi level at the valence-band top, the formation energy came out at 3.66 eV or less at a charge of 0. A bound isn't a run's energy, but that of the next charge with a weakly bound carrier added.", "With the Fermi level less than 0.84 eV above the valence-band top its energy is below zero, so it would form until it had pushed the Fermi level back.", "The charge +2 is stable by only 0.01 eV, which is within this method's error, so it may not be stable at all. In such a compound of Bi and Ta, HSE06's gap may be too wide as well as too narrow, and the levels' depths err with it. The edges' error also passes into the formation energies of charged states, and of those with a shallow or localised carrier.", "The chemical potentials rest on energies at 0 K in r²SCAN, by our DFT code, of the elements, the host and any competing phases, each relaxed within its symmetry and searched for lower magnetic states in small cells. Those phases were picked from lists of known and predicted crystals by earlier calculations and learned potentials' estimates, so one may have been missed. Unmeasured cells that seem to be only the host with a little of the guest weren't counted."], "on HSE06": ["Our DFT code then relaxed the perfect cell and four of the defect's structures in HSE06, on the same lattice. The perfect cell's atoms moved by up to 0.07 Å, which gained 0.29 eV, and the defect's structures were given the same moves beforehand. The valence-band top and the gap of 3.76 eV are HSE06's by our DFT code for the crystal's own cell, whose atoms were relaxed likewise, but on a k-mesh and with its symmetry kept. That narrowed the gap by 0.01 eV.", "At each structure's end our DFT code searched for a lower electronic state, with the net spin free. The atoms were held in that search, so it can miss a state that is lower only once they have moved. For the states that count it found none more than 0.03 eV lower.", "With r²SCAN, VASP also relaxed the states that are stable or nearly so in a larger supercell, of 252 atoms whose images lie 15.1 Å apart, and corrected them likewise. That changed their energies by −0.11 eV at +3, −0.07 eV at +2 and −0.05 eV at +1. HSE06 wasn't run in that cell, and its energies at those charges are given the same changes. Any other charge takes the change of the nearest one that was repeated.", "As the Fermi level rises through the gap, the defect's charge goes from +3 to +1, then 0. (+3/+1) lies 1.02 eV above the valence-band top and 2.74 eV below the conduction-band bottom. It takes more than one electron at once, but there the charge +2 lies 0.00 eV higher, so near that a negative U isn't shown. (+1/0) isn't settled: at a charge of 0, its electron might trap itself in so polar a crystal, and no distortion that would trap it was calculated. It isn't known whether the defect can turn negative.", "Counting from the valence-band top, the study from r²SCAN's energies, in HSE06's gap of 3.77 eV on r²SCAN's structure, has (+3/+2) at 1.19 eV; (+2/+1) at 1.22 eV; (+1/0) not settled.", "At a charge of +1, it has 3 O at 2.20 to 2.33 Å and 1 Bi at 2.67 Å. At a charge of +3, it has 4 O at 1.98 to 2.02 Å.", "The defect's own relaxation in HSE06 gained 0.17 eV at +3, 0.12 eV at +2 and 0.10 eV at +1.", "The following capture's numbers are only for information, and aren't settled, since one of its two states isn't counted as stable. At a charge of +3 the defect can capture an electron from the conduction-band bottom, which frees 2.73 eV. The atoms then move, by 3.7 amu^½ Å in mass-weighted distance, and give 1.25 eV to phonons, so the emission peaks at 1.48 eV. Of that relaxation, 0.31 eV is the correction for the cell's size, mostly for the ions' polarisation beyond it. The motion and its forces are only those within the cell. By the forces that set off that motion, the phonons' mean energy is 64 meV, and so the Huang–Rhys factor is 19. That makes the band 0.67 eV wide at half its height in the cold, and 0.73 eV at 300 K. The two states' parabolas cross 0.44 eV up, which is the classical barrier to capture without light. Any error in HSE06's gap passes into these energies. This capture is at the level (+3/+2), 1.02 eV above the valence-band top and 2.73 eV below the conduction-band bottom. That isn't among the levels above, since the state at a charge of +2 misses being stable by 0.00 eV where it comes nearest. In that state, with one unpaired electron and 53% of the atoms' spin on one Ag and one O, it has 4 O at 2.13 to 2.21 Å.", "Where Ag has a partly filled d or f shell, its levels are less sure, since its starting structures and spins come from semilocal functionals, and a hybrid too can misplace such a shell.", "In such a compound of Bi and Ta, HSE06's gap may be too wide as well as too narrow, and the levels' depths err with it."], "on DD-RSH-CAM": ["Our DFT code then relaxed the perfect cell and four of the defect's structures in DD-RSH-CAM, on the same lattice. The perfect cell's atoms moved by up to 0.13 Å, which gained 1.06 eV, and the defect's structures were given the same moves beforehand. The valence-band top and the gap of 4.43 eV are DD-RSH-CAM's by our DFT code for the crystal's own cell, whose atoms were relaxed likewise, but on a k-mesh and with its symmetry kept. That narrowed the gap by 0.03 eV. DD-RSH-CAM's share of exact exchange falls from 100% at short range to 19% at long range, which is the inverse of the crystal's electronic permittivity, and is half way between at 0.3 Å. Where a band edge is made of d levels whose shell isn't full, DD-RSH-CAM's gap can be far too wide: by 1 to 3 eV in the monoxides from MnO to NiO (Liu et al., 2020, J. Phys.: Condens. Matter 32, 015502). In our tests it is 0.7 eV too wide in TiO₂, whose shell is empty, and in LiCoO₂, whose cobalt has no moment, it is 6.5 eV where HSE06 gives 4.2.", "At each structure's end our DFT code searched for a lower electronic state, with the net spin free. The atoms were held in that search, so it can miss a state that is lower only once they have moved. For the states that count it found none more than 0.03 eV lower.", "With r²SCAN, VASP also relaxed the states that are stable or nearly so in a larger supercell, of 252 atoms whose images lie 15.1 Å apart, and corrected them likewise. That changed their energies by −0.11 eV at +3, −0.07 eV at +2 and −0.05 eV at +1. DD-RSH-CAM wasn't run in that cell, and its energies at those charges are given the same changes. Any other charge takes the change of the nearest one that was repeated.", "As the Fermi level rises through the gap, the defect's charge goes from +3 to +2, then +1, then 0. (+3/+2) lies 1.19 eV above the valence-band top and 3.25 eV below the conduction-band bottom. (+2/+1) lies 1.32 eV above the valence-band top and 3.11 eV below the conduction-band bottom. (+1/0) isn't settled: at a charge of 0, its electron might trap itself in so polar a crystal, and no distortion that would trap it was calculated. It isn't known whether the defect can turn negative.", "Counting from the valence-band top, the study from r²SCAN's energies, in HSE06's gap of 3.8 eV, has (+3/+2) at 1.19 eV; (+2/+1) at 1.22 eV; (+1/0) not settled. That puts (+3/+2) 2.58 eV and (+2/+1) 2.55 eV below HSE06's conduction-band bottom.", "At a charge of +1, it has 3 O at 2.21 to 2.35 Å and 1 Bi at 2.69 Å. At a charge of +2, with one unpaired electron and 69% of the atoms' spin on one Ag and two O, it has 4 O at 2.12 to 2.19 Å. At a charge of +3, it has 4 O at 1.96 to 2.00 Å, and one Bi atom has moved 0.7 Å away from it.", "The defect's own relaxation in DD-RSH-CAM gained 0.47 eV at +3, 0.29 eV at +2 and 0.21 eV at +1.", "At a charge of +2 the defect can capture an electron from the conduction-band bottom, which frees 3.11 eV. The atoms then move, by 6.5 amu^½ Å in mass-weighted distance, and give 1.49 eV to phonons, so the emission peaks at 1.62 eV. Of that relaxation, 0.31 eV is the correction for the cell's size, mostly for the ions' polarisation beyond it. The motion and its forces are only those within the cell. By the forces that set off that motion, the phonons' mean energy is 56 meV. That makes the band 0.68 eV wide at half its height in the cold, and 0.77 eV at 300 K. The two states' parabolas cross 0.44 eV up, which is the classical barrier to capture without light. Any error in DD-RSH-CAM's gap passes into these energies. Stiff modes rule the phonons' mean energy, and far softer ones the atoms' motion, so that Huang–Rhys factor can't be trusted. This isn't the light of a transition within Ag's own d or f shells, which wasn't calculated. This hybrid's light, as it's calculated here, wasn't checked against measurement.", "Where Ag has a partly filled d or f shell, its levels are less sure, since its starting structures and spins come from semilocal functionals, and a hybrid too can misplace such a shell.", "The charge +2 is stable by only 0.07 eV, which is within this method's error, so it may not be stable at all."]}, "run_times": ["HSE06 single point, with a search for lower states, in our DFT code, 2 runs (112 to 113 atoms): 852 to 2,644 s each on 8 vCPUs (AMD EPYC, Intel Xeon).", "HSE06 relaxation, with a search for lower states, in our DFT code, 6 runs (112 to 113 atoms): 1,200 to 11,764 s each on 8 vCPUs (AMD EPYC, Intel Xeon).", "HSE06 band edges of the host in our DFT code (28 atoms): 61 s on 16 vCPUs (AMD EPYC).", "HSE06 relaxation of the host's own cell in our DFT code (28 atoms): 318 s on 8 vCPUs (AMD EPYC).", "HSE06 band edges of the host in our DFT code (28 atoms): 111 s on 8 vCPUs (AMD EPYC).", "DD-RSH-CAM single point, with a search for lower states, in our DFT code, 2 runs (112 to 113 atoms): 741 to 1,713 s each on 8 vCPUs (AMD EPYC).", "DD-RSH-CAM relaxation, with a search for lower states, in our DFT code, 5 runs (112 to 113 atoms): 2,359 to 16,460 s each on 8 vCPUs (AMD EPYC, Intel Xeon).", "DD-RSH-CAM band edges of the host in our DFT code (28 atoms): 129 s on 16 vCPUs (AMD EPYC).", "DD-RSH-CAM relaxation of the host's own cell in our DFT code (28 atoms): 524 s on 8 vCPUs (AMD EPYC).", "DD-RSH-CAM band edges of the host in our DFT code (28 atoms): 783 s on 8 vCPUs (Intel Xeon).", "HSE06 single point of a reference in our DFT code (1 atoms): 16 s on 8 vCPUs (AMD EPYC).", "r²SCAN single point, with a search for lower states, in our DFT code, 4 runs (112 to 113 atoms): 186 to 401 s each on 8 vCPUs (AMD EPYC, Intel Xeon).", "r²SCAN single point of a reference in our DFT code (1 atoms): 4 s on 8 vCPUs (AMD EPYC).", "G₀W₀ of the host in our DFT code (28 atoms): 226 s on 16 vCPUs (AMD EPYC).", "G₀W₀ of a doped supercell in our DFT code, 2 runs (113 atoms): 192 to 250 s each on 16 vCPUs (AMD EPYC, Intel Xeon)."]}